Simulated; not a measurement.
{"formula": "Ac5Nb2O12", "space_group": "C2/m", "property": "altermagnetism and spin splitting", "method": {"name": "r²SCAN", "program": "dft", "known_error": "Its classing of a given order agreed with a second analysis for all 137 antiferromagnets in our tests, so it is as sure as the calculated order and structure."}, "notes": ["The values leave out spin–orbit coupling.", "The remaining notes are on the crystal's structure and ground state.", "r²SCAN can choose the wrong magnetic order, or give one to a crystal that really has none."], "caution": "The crystal's structure or ground state is in some doubt; see the notes after the results.", "structure": {"cell": {"a": 13.327, "b": 6.254, "c": 8.128, "beta": 107.38}, "sites": [["Ac", "2a", 0, 0, 0], ["Ac", "4i", 0.3087, 0, 0.6666], ["Ac", "4i", 0.3116, 0, 0.1431], ["Nb", "4h", 0, 0.231, 0.5], ["O", "4i", 0.0017, 0, 0.6795], ["O", "4i", 0.4985, 0, 0.6629], ["O", "8j", 0.1535, 0.259, 0.5748], ["O", "8j", 0.1565, 0.2497, 0.0807]], "relaxed_in": "r²SCAN", "starting_structure": "a calculated one from the Alexandria database"}, "values": {"is_altermagnet": false, "largest_spin_moment_within_a_sphere_μB": 0.21}, "ground_state": {"method": "r²SCAN", "program": "dft", "energy_above_hull_meV_per_atom": 8, "magnetic_order": "antiferromagnetic"}, "notes_on_the_results": {"notes": ["In the calculated order, spins are parallel out to 7.36 Å, and opposed in all of the Nb–Nb pairs at 8.13 Å and in all at 8.63 Å. The real crystal's pattern can be another.", "It isn't an altermagnet, since a translation takes one spin's atoms to the other's, which makes the two spins' bands the same at every k-point. None of the orders that were searched is one.", "The remaining notes are on the crystal's structure and ground state.", "Where a spin is spread over several atoms, as here, the gap in r²SCAN was typically about half of HSE06's in our tests."]}}